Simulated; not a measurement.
{"formula": "Ni2Pt", "space_group": "C2/m", "property": "surface energy and work function", "of": {"face": "(1 0 0)", "termination": "half a plane of Ni, with NiPt at 1.27 Å beneath it as cut"}, "method": {"name": "r²SCAN on a slab", "program": "dft", "known_error": "In our r²SCAN tests on four faces of Fe and Ni, work functions were 0.25 to 1.0 eV too low, and Fe's mean surface energy matched measurement; other magnets' are untested."}, "notes": ["The slab was started in the crystal's magnetic order, and no other was tried at the face.", "The surface stress is rough: in our test on one face of a metal, it went from 0.8 to 1.9 N/m with the mesh and the thickness.", "The moments are sizes, for each element's outermost atoms, however deep those lie. Each is within a sphere whose radius is about 0.4 of its atom's shortest bond, so a change in that bond at the face changes the value by that alone.", "The cut leaves half of one plane on each side, and a face that ends in a whole plane can have very different values.", "The cut breaks 36.6 Ni–Pt (2.54 to 2.63 Å) and 26.2 Ni–Ni (2.57 to 2.63 Å) bonds per nm², for the two new faces together.", "The slab is bare and stoichiometric. A learned potential (PET-OMat) chose its cut and starting positions, from which r²SCAN relaxed it. A reconstruction may have been missed, and no other thickness was tried.", "The values leave out spin–orbit coupling.", "The remaining notes are on the crystal's structure and ground state.", "r²SCAN can give a metal moments that are too large, or that the real one lacks, and can choose the wrong order."], "values": {"surface_energy_J_per_m2": 2.26, "work_function_eV": 4.65, "tensile_surface_stress_averaged_over_directions_N_per_m": 1.9, "outer_atoms_move_out_from_slab_middle_A": {"Ni": -0.19}, "moment_within_spheres_of_topmost_atoms_μB": {"Ni": 1.01, "Pt": 0.36}, "their_moment_within_spheres_in_the_crystal_μB": {"Ni": 0.91, "Pt": 0.38}}, "structure": {"cell": {"a": 8.098, "b": 3.696, "c": 5.171, "beta": 107.14}, "sites": [["Ni", "2a", 0, 0, 0], ["Ni", "2c", 0, 0, 0.5], ["Ni", "4i", 0.3316, 0, 0.1641], ["Pt", "4i", 0.34, 0, 0.6791]], "relaxed_in": "r²SCAN", "starting_structure": "a calculated one from the Alexandria database", "slab": {"atoms": 36, "thickness_A": 11.6, "surface_cell": {"a": 5.17, "b": 7.39, "gamma": 90.0}}}, "ground_state": {"method": "r²SCAN", "program": "dft", "energy_above_hull_meV_per_atom": 9, "magnetic_order": "ferromagnetic"}, "notes_on_the_results": {"notes": ["Another cut of this face gives 2.17 J/m²."]}, "run_times": {"this_property": ["The learned potential PET-OMat, first guess at the structure, which DFT may not use (6 atoms): 11 s on 4 vCPUs (AMD EPYC).", "The learned potential PET-OMat, screening and relaxations of candidate slabs, 3 runs (at most 96 atoms): from 22 s (1 face) to 2.6 min (15 faces) on 16 vCPUs, summing to 3.5 min.", "r²SCAN relaxation in a fixed cell, 6 runs (spin-polarised, cell with vacuum): from 30 s (18 atoms, 70 k-points, 4 steps) to 6.8 min (36 atoms, 35 k-points, 4 steps) on 16 vCPUs, summing to 23 min.", "r²SCAN single point, 11 runs (spin-polarised): from 27 s (6 atoms, 3,150 k-points) to 5.6 min (36 atoms, 104 k-points, cell with vacuum) on 16 vCPUs, summing to 23 min.", "Together these used 13 vCPU-hours.", "These runs were for 6 cuts of its faces together."]}}